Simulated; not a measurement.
{"formula": "Na2Se", "space_group": "Fm-3m", "property": "spin–orbit splittings at the band edges", "method": {"name": "r²SCAN with spin–orbit coupling", "program": "dft", "known_error": "In our tests on 11 semiconductors with no atom heavier than tellurium, r²SCAN's split-off energies were typically 5% under the measured ones (in Carrier and Wei, arXiv:cond-mat/0403409), while its gaps are usually too narrow, and its spin splittings have had only one test against measurement (Sakano et al., arXiv:1205.3005)."}, "notes": ["The bands, and so the gap, were made self-consistent with spin–orbit coupling, with no atom moved.", "The crystal has an inversion, which with time reversal keeps every level twofold, so no band's spins are split.", "The remaining notes are on the crystal's structure and ground state.", "The gap in r²SCAN+rVV10 is typically 20 to 30% too narrow, by our tests."], "caution": "The crystal's structure or ground state is in some doubt; see the notes after the results.", "structure": {"cell": {"a": 6.751}, "sites": [["Na", "8c", 0.25, 0.25, 0.25], ["Se", "4a", 0, 0, 0]], "relaxed_in": "r²SCAN+rVV10", "starting_structure": "a measured one from the Crystallography Open Database"}, "values": {"r²SCAN_gap_without_the_coupling_eV": 2.71, "r²SCAN_gap_with_the_coupling_eV": 2.6, "valence_top_at": "Γ", "conduction_bottom_at": "Γ", "valence_split_off_energy_eV": 0.34, "valence_spin_splitting_meV": 0, "valence_spin_splitting_coefficient_α_eV_Å": 0, "conduction_spin_splitting_meV": 0, "conduction_spin_splitting_coefficient_α_eV_Å": 0}, "ground_state": {"method": "r²SCAN+rVV10", "program": "dft", "energy_above_hull_meV_per_atom": 0, "magnetic_order": "none"}, "notes_on_the_results": {"notes": ["Without the coupling, the valence edge at Γ is a threefold level. With it, the edge there is fourfold, counting spins, and a twofold level lies 340 meV lower, which is the split-off energy.", "Without the coupling, the conduction edge isn't a threefold level that lies clear of the other bands, so it gets no split-off energy.", "The remaining notes are on the crystal's structure and ground state.", "Learned potentials relaxed some other structures of this formula and put them higher, and DFT didn't calculate them, so one may still be lower."]}, "run_times": {"this_property": ["r²SCAN single point, 2 runs (3 atoms): 4 s (5×5×5 k-mesh) and 5 s (8×8×8 k-mesh) on 4 vCPUs (AMD EPYC).", "r²SCAN single point with band energies, 2 runs (3 atoms, 5×5×5 k-mesh): 5 s (bands at 9 k-points) and 6 s (bands at 47 k-points) on 4 vCPUs (AMD EPYC).", "r²SCAN+SOC single point with band energies (3 atoms, 5×5×5 k-mesh, with a search for the band edges over many further k-points): 6 s on 4 vCPUs (AMD EPYC).", "Together these used 1.7 vCPU-minutes."]}}